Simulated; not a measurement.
{"formula": "Zr2WZn", "space_group": "P4/mmm", "property": "plasma frequency and Fermi velocity", "method": {"name": "r²SCAN", "program": "The DFT code and BoltzTraP2 26.3.1", "known_error": "In our tests on 28 metals, its plasma frequencies missed the measured ones by 13% in the median and were mostly too high, most of all in the magnets Fe and FeSn, at 1.7 and 2.6 times the measured."}, "notes": ["BoltzTraP2 interpolated the bands from 605 irreducible k-points. The sums over the Fermi surface are at 300 K, without spin–orbit coupling. The plasma frequency is Drude's, unscreened. All electrons are taken to have one mean free path λ, which isn't calculated. Correlations that make electrons heavier are left out."], "values": {"plasma_frequency_eV": 4.75, "rms_fermi_velocity_1e5_m_per_s": 4.39, "resistivity_times_mean_free_path_1e-16_ohm_m2": 10.1, "lowest_plasma_frequency_eV": 3.85, "highest_plasma_frequency_eV": 5.14, "resistivity_times_mean_free_path_along_best_axis_1e-16_ohm_m2": 8.62, "resistivity_times_mean_free_path_along_worst_axis_1e-16_ohm_m2": 15.5}, "structure": {"cell": {"a": 3.399, "c": 6.492}, "sites": [["Zr", "2g", 0, 0, 0.2423], ["W", "1c", 0.5, 0.5, 0], ["Zn", "1d", 0.5, 0.5, 0.5]], "relaxed_in": "r²SCAN", "starting_structure": "a calculated one from the Alexandria database"}, "ground_state": {"method": "r²SCAN", "program": "dft", "energy_above_hull_meV_per_atom": 131, "magnetic_order": "none"}, "notes_on_the_results": {"notes": ["The plasma frequency is 5.14 eV in the ab plane and 3.85 along c, with a root mean square of 4.75. On their own k-mesh, these sums have 0.84 states per eV and atom at the Fermi level.", "The resistivity times λ is 8.62 × 10⁻¹⁶ Ω m² in the ab plane and 15.5 along c, with a harmonic mean of 10.1."]}, "run_times": {"this_property": ["r²SCAN single point with band energies, 5 runs (4 atoms, 576 k-points): from 15 s (bands at 105 k-points) to 22 s (bands at 320 k-points) on 4 vCPUs (Intel Xeon), summing to 92 s.", "BoltzTraP2, band interpolation and Boltzmann transport, 3 runs (4 atoms, 5 bands): from 5 s (252 irreducible k-points) to 7 s (605 irreducible k-points) on 4 vCPUs (AMD EPYC), summing to 18 s.", "Together these used 7.3 vCPU-minutes."]}}